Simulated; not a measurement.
{"formula": "Rb3K3NiBr8", "space_group": "R-3m", "property": "electric field gradients and quadrupole couplings", "method": {"name": "r²SCAN+U+rVV10 (U = 2.4 eV on Ni)", "program": "our DFT code", "known_error": "In our tests on 74 crystals, none a known magnet or with a U, 83 quadrupole couplings lay typically 10% from the measured ones, but small ones can be far off, and in four salts with nearly degenerate d orbitals Fe's Mössbauer splittings were mostly 1.6 to 3 times too large."}, "notes": ["The gradients are for atoms at rest. Vzz is the tensor's principal value of largest size. A coupling is the size of eQVzz/h, for the isotope's tabulated quadrupole moment Q (Stone, IAEA, INDC(NDS)-0833, 2021). A site's number counts its element's sites in the structure's order.", "The gradient at Ni is less sure than the known error says. In our repeats of gradients over 0.3 × 10²¹ V/m² that passed our other checks, our DFT code's and VASP's sizes differed by over a quarter at 17 of 48 sites of Ni and 12 of 44 of Ir, against 4% of all others.", "The gradients are those of the magnetic state, whose order, uneven filling of the orbitals or slight distortion can give a site a gradient or an asymmetry that the structure's symmetry forbids. Where it makes a site's atoms differ, the largest is given. An NQR line leaves out the hyperfine field of that order, which would split it.", "The remaining notes are on the crystal's structure and ground state.", "In our tests on five chlorides and bromides, the gap in r²SCAN with a U was up to 1.5 eV too narrow.", "r²SCAN+U+rVV10 can choose the wrong magnetic order, or give one to a crystal that really has none."], "caution": "Some of these results are doubtful; see the notes after them.", "values": {"sites": {"Rb": {"Vzz_1e21_V_per_m2": 3.87, "asymmetry": 0.89, "isotope": "87Rb", "quadrupole_coupling_size_MHz": 12.5, "highest_NQR_line_MHz": 7.02}, "K": {"Vzz_1e21_V_per_m2": 1.55, "asymmetry": 0.5, "isotope": "39K", "quadrupole_coupling_size_MHz": 2.26, "highest_NQR_line_MHz": 1.18}, "Ni": {"Vzz_1e21_V_per_m2": -0.006, "asymmetry": 0.0, "isotope": "61Ni", "quadrupole_coupling_size_MHz": 0.022, "highest_NQR_line_MHz": 0.011}, "Br1": {"Vzz_1e21_V_per_m2": 0.81, "asymmetry": 0.0, "Vzz_axis": "along c", "isotope": "79Br", "quadrupole_coupling_size_MHz": 6.07, "highest_NQR_line_MHz": 3.03}, "Br2": {"Vzz_1e21_V_per_m2": 16.2, "asymmetry": 0.05, "Vzz_axis": "towards a neighbouring Ni", "isotope": "79Br", "quadrupole_coupling_size_MHz": 121, "highest_NQR_line_MHz": 60.3}}}, "structure": {"cell": {"a": 9.168, "c": 23.281}, "sites": [["Rb", "9d", 0.5, 0, 0.5], ["K", "9e", 0.5, 0, 0], ["Ni", "3a", 0, 0, 0], ["Br", "6c", 0, 0, 0.2547], ["Br", "18h", 0.136, 0.864, 0.0647]], "relaxed_in": "r²SCAN+U+rVV10 (U = 2.4 eV on Ni)", "starting_structure": "a calculated one from the Alexandria database"}, "ground_state": {"method": "r²SCAN+U+rVV10", "program": "our DFT code", "energy_above_hull_meV_per_atom": 52, "magnetic_order": "ferromagnetic", "kind_of_order_is_decided_in_this_method": false}, "notes_on_the_results": {"notes": ["By Löwdin's projections, Br1's p orbital along the axis of Vzz holds 1.93 electrons, and the two across it 1.93 each on average; Br2's p orbital along the axis of Vzz holds 1.83 electrons, and the two across it 1.94 each on average. These counts move charge from anions to cations, so they compare only between sites with like neighbours, and to about 0.03 electron. In our tests an imbalance of under 0.2 electron followed the gradient poorly.", "Where the asymmetry is near 1, Vzz's sign and axis say little.", "The remaining notes are on the crystal's structure and ground state.", "The magnetic order is undecided, since the lowest states are too close to rank with confidence. The spins lie 9.2 Å or more apart and hardly couple, so they would be paramagnetic at all but the lowest temperatures."]}, "run_times": {"this_property": ["Our DFT code, r²SCAN+U+rVV10 single point with electric field gradients (15 atoms, 4×4×4 k-mesh, spin-polarised): 22 s on 16 vCPUs (Intel Xeon).", "Our DFT code, r²SCAN+U+rVV10 single point (15 atoms, 4×4×4 k-mesh, spin-polarised): 34 s on 16 vCPUs (Intel Xeon).", "Together these used 15 vCPU-minutes."]}}